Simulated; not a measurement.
{"formula": "Mn3TiSe6", "space_group": "R3", "property": "plasma frequency and Fermi velocity", "method": {"name": "r²SCAN", "program": "The DFT code and BoltzTraP2 26.3.1", "known_error": "In our tests on 28 metals, its plasma frequencies missed the measured ones by 13% in the median and were mostly too high, most of all in the magnets Fe and FeSn, at 1.7 and 2.6 times the measured."}, "notes": ["BoltzTraP2 interpolated the bands from 464 irreducible k-points. The sums over the Fermi surface are at 300 K, without spin–orbit coupling. The plasma frequency is Drude's, unscreened. All electrons are taken to have one mean free path λ, which isn't calculated. Correlations that make electrons heavier are left out.", "These are the figures of the magnetic order that is given, and can change much with that order.", "The remaining notes are on the crystal's structure and ground state.", "Without a U, r²SCAN can turn an insulating sulfide or selenide with moments into a metal, as r²SCAN did GaV₄S₈ in our tests, though most such metals had no gap in HSE06 either.", "r²SCAN can give a metal moments that are too large, or that the real one lacks, and can choose the wrong order."], "caution": "The crystal's structure or ground state is in some doubt; see the notes after the results.", "structure": {"cell": {"a": 6.489, "c": 17.571}, "sites": [["Mn", "3a", 0, 0, 0], ["Mn", "3a", 0, 0, 0.1875], ["Mn", "3a", 0, 0, 0.4962], ["Ti", "3a", 0, 0, 0.6834], ["Se", "9b", 0.0078, 0.6913, 0.5917], ["Se", "9b", 0.0199, 0.3466, 0.7574]], "relaxed_in": "r²SCAN", "starting_structure": "a calculated one from the Alexandria database"}, "values": {"plasma_frequency_eV": 1.64, "rms_fermi_velocity_1e5_m_per_s": 2.51, "resistivity_times_mean_free_path_1e-16_ohm_m2": 49.3, "lowest_plasma_frequency_eV": 1.54, "highest_plasma_frequency_eV": 1.82, "resistivity_times_mean_free_path_along_best_axis_1e-16_ohm_m2": 41.3, "resistivity_times_mean_free_path_along_worst_axis_1e-16_ohm_m2": 54.6, "spin_polarisation_of_current_percent": 100}, "ground_state": {"method": "r²SCAN", "program": "dft", "energy_above_hull_meV_per_atom": 64, "magnetic_order": "ferromagnetic"}, "notes_on_the_results": {"notes": ["The plasma frequency is 1.54 eV in the ab plane and 1.82 along c, with a root mean square of 1.64.", "The resistivity times λ is 54.6 × 10⁻¹⁶ Ω m² in the ab plane and 41.3 along c, with a harmonic mean of 49.3.", "The mean plasma frequency is 1.64 eV for the majority spin and 0.00 eV for the minority spin, which add in squares. In these sums the two spins have 0.35 and 0.00 states per eV and atom. With one relaxation time, the current's spin polarisation is 100%, in favour of the majority spin.", "The remaining notes are on the crystal's structure and ground state.", "The Mn and Ti ions lie on a symmetry axis and, by a rough count from the net moment, may have their d level partly filled, and no run started from a Jahn–Teller distortion that alternates from ion to ion. So r²SCAN could have missed a gap that needs such a distortion, or an order of the orbitals or charges."]}, "run_times": {"this_property": ["r²SCAN single point with band energies, 5 runs (10 atoms, 432 k-points, spin-polarised): from 32 s (bands at 60 k-points) to 84 s (bands at 464 k-points) on 16 vCPUs (AMD EPYC), summing to 5.0 min.", "BoltzTraP2, band interpolation and Boltzmann transport, 3 runs (10 atoms, 8 bands): from 3 s (60 irreducible k-points) to 4 s (464 irreducible k-points) on 4 vCPUs (AMD EPYC), summing to 10 s.", "Together these used 81 vCPU-minutes."]}}